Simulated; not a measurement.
{"formula": "Mg2AlTaN4", "space_group": "Pmn2_1", "property": "infrared spectrum", "method": {"name": "r²SCAN, from the harmonic vibrations at Γ and the Born charges", "program": "dft", "known_error": "In our tests of r²SCAN on 200 measured infrared and Raman lines of 41 crystals, half of the frequencies were within 1.6% and nine in ten within 7%, soft ones worst, but no intensity was compared with a measurement."}, "notes": ["By symmetry, the optical modes are 10A2, seen in Raman spectra alone; and 13A1 + 9B1 + 13B2, seen in both Raman and infrared spectra.", "Only a few kinds of bond are examined in naming a mode's motion, so it may also stretch others.", "The lines are at their harmonic, transverse frequencies. Stability away from Γ wasn't calculated. Intensities are areas, averaged over directions and for a mole of the formula as it's written. A relative one has the largest as 100, and is null where symmetry forbids the line. Brackets give the direction of the field that is absorbed. Only the main shares of the kinetic energy are given.", "The values leave out spin–orbit coupling.", "The remaining notes are on the crystal's structure and ground state.", "The gap in r²SCAN is typically 20 to 30% too narrow, by our tests."], "values": {"infrared_active_lines": 35, "strongest_line_cm-1": 647, "its_intensity_km_per_mol": 2305, "total_intensity_km_per_mol": 8311, "highest_polar_longitudinal_frequency_cm-1": 875, "lines": [{"frequency_cm-1": 123, "symmetry": "A2", "relative_intensity": null, "raman_active": true, "kinetic_energy": "Ta 80%"}, {"frequency_cm-1": 137, "symmetry": "A1 (∥ c)", "relative_intensity": 0, "raman_active": true, "kinetic_energy": "Ta 85%"}, {"frequency_cm-1": 148, "symmetry": "B2 (∥ b)", "relative_intensity": 0, "raman_active": true, "kinetic_energy": "Ta 89%"}, {"frequency_cm-1": 212, "symmetry": "A2", "relative_intensity": null, "raman_active": true, "kinetic_energy": "Mg 72%, N 25%"}, {"frequency_cm-1": 240, "symmetry": "B1 (∥ a)", "relative_intensity": 0, "raman_active": true, "kinetic_energy": "Mg 55%, Ta 23%, N 20%"}, {"frequency_cm-1": 245, "symmetry": "A2", "relative_intensity": null, "raman_active": true, "kinetic_energy": "Mg 89%"}, {"frequency_cm-1": 246, "symmetry": "A1 (∥ c)", "relative_intensity": 0, "raman_active": true, "kinetic_energy": "Al 37%, Mg 33%, N 28%"}, {"frequency_cm-1": 266, "symmetry": "A1 (∥ c)", "relative_intensity": 2, "raman_active": true, "kinetic_energy": "Mg 51%, Ta 31%"}, {"frequency_cm-1": 267, "symmetry": "B2 (∥ b)", "relative_intensity": 0, "raman_active": true, "kinetic_energy": "Mg 37%, Al 33%, N 22%"}, {"frequency_cm-1": 275, "symmetry": "B1 (∥ a)", "relative_intensity": 0, "raman_active": true, "kinetic_energy": "Mg 73%, N 17%"}, {"frequency_cm-1": 288, "symmetry": "B2 (∥ b)", "relative_intensity": 1, "raman_active": true, "kinetic_energy": "Mg 38%, Ta 27%, Al 23%"}, {"frequency_cm-1": 310, "symmetry": "A2", "relative_intensity": null, "raman_active": true, "kinetic_energy": "N 33%, Al 32%, Mg 31%"}, {"frequency_cm-1": 311, "symmetry": "B1 (∥ a)", "relative_intensity": 0, "raman_active": true, "kinetic_energy": "Mg 97%"}, {"frequency_cm-1": 339, "symmetry": "A2", "relative_intensity": null, "raman_active": true, "kinetic_energy": "Mg 57%, Al 22%, N 16%"}, {"frequency_cm-1": 342, "symmetry": "A1 (∥ c)", "relative_intensity": 4, "raman_active": true, "kinetic_energy": "Mg 51%, Al 32%"}, {"frequency_cm-1": 359, "symmetry": "B2 (∥ b)", "relative_intensity": 0, "raman_active": true, "kinetic_energy": "Mg 74%"}, {"frequency_cm-1": 387, "symmetry": "B1 (∥ a)", "relative_intensity": 2, "raman_active": true, "kinetic_energy": "Al 56%, Mg 20%, N 17%"}, {"frequency_cm-1": 388, "symmetry": "B2 (∥ b)", "relative_intensity": 0, "raman_active": true, "kinetic_energy": "Mg 59%, Al 23%, N 17%"}, {"frequency_cm-1": 390, "symmetry": "A1 (∥ c)", "relative_intensity": 1, "raman_active": true, "kinetic_energy": "Mg 69%, Al 20%"}, {"frequency_cm-1": 406, "symmetry": "A1 (∥ c)", "relative_intensity": 9, "raman_active": true, "kinetic_energy": "Mg 54%, Al 32%"}, {"frequency_cm-1": 416, "symmetry": "B2 (∥ b)", "relative_intensity": 5, "raman_active": true, "kinetic_energy": "Mg 52%, Al 39%"}, {"frequency_cm-1": 458, "symmetry": "A2", "relative_intensity": null, "raman_active": true, "kinetic_energy": "N 83%"}, {"frequency_cm-1": 459, "symmetry": "B1 (∥ a)", "relative_intensity": 0, "raman_active": true, "kinetic_energy": "N 96%"}, {"frequency_cm-1": 469, "symmetry": "A1 (∥ c)", "relative_intensity": 37, "raman_active": true, "kinetic_energy": "N 71%"}, {"frequency_cm-1": 500, "symmetry": "B2 (∥ b)", "relative_intensity": 6, "raman_active": true, "kinetic_energy": "N 75%"}, {"frequency_cm-1": 504, "symmetry": "A2", "relative_intensity": null, "raman_active": true, "kinetic_energy": "N 75%, Mg 24%"}, {"frequency_cm-1": 515, "symmetry": "B1 (∥ a)", "relative_intensity": 23, "raman_active": true, "kinetic_energy": "N 78%, Mg 19%"}, {"frequency_cm-1": 563, "symmetry": "B1 (∥ a)", "relative_intensity": 4, "raman_active": true, "kinetic_energy": "N 88%"}, {"frequency_cm-1": 570, "symmetry": "B1 (∥ a)", "relative_intensity": 0, "raman_active": true, "kinetic_energy": "N 77%"}, {"frequency_cm-1": 571, "symmetry": "B2 (∥ b)", "relative_intensity": 0, "raman_active": true, "kinetic_energy": "N 86%"}, {"frequency_cm-1": 573, "symmetry": "A2", "relative_intensity": null, "raman_active": true, "kinetic_energy": "N 80%"}, {"frequency_cm-1": 574, "symmetry": "A1 (∥ c)", "relative_intensity": 24, "raman_active": true, "kinetic_energy": "N 74%, Al 20%", "motion": "stretches Al–N"}, {"frequency_cm-1": 600, "symmetry": "B2 (∥ b)", "relative_intensity": 49, "raman_active": true, "kinetic_energy": "N 76%, Al 19%", "motion": "stretches Al–N"}, {"frequency_cm-1": 601, "symmetry": "A2", "relative_intensity": null, "raman_active": true, "kinetic_energy": "N 75%, Al 23%", "motion": "stretches Al–N"}, {"frequency_cm-1": 613, "symmetry": "A1 (∥ c)", "relative_intensity": 0, "raman_active": true, "kinetic_energy": "N 93%", "motion": "stretches Al–N"}, {"frequency_cm-1": 622, "symmetry": "A1 (∥ c)", "relative_intensity": 6, "raman_active": true, "kinetic_energy": "N 80%, Al 18%", "motion": "stretches Al–N"}, {"frequency_cm-1": 631, "symmetry": "B2 (∥ b)", "relative_intensity": 3, "raman_active": true, "kinetic_energy": "N 81%, Al 18%", "motion": "stretches Al–N"}, {"frequency_cm-1": 647, "symmetry": "B1 (∥ a)", "relative_intensity": 100, "raman_active": true, "kinetic_energy": "N 87%", "motion": "stretches Ta–N and Al–N"}, {"frequency_cm-1": 663, "symmetry": "A2", "relative_intensity": null, "raman_active": true, "kinetic_energy": "N 91%", "motion": "stretches Ta–N"}, {"frequency_cm-1": 691, "symmetry": "A1 (∥ c)", "relative_intensity": 0, "raman_active": true, "kinetic_energy": "N 93%", "motion": "stretches Ta–N"}, {"frequency_cm-1": 709, "symmetry": "A1 (∥ c)", "relative_intensity": 51, "raman_active": true, "kinetic_energy": "N 95%", "motion": "stretches Ta–N"}, {"frequency_cm-1": 709, "symmetry": "B2 (∥ b)", "relative_intensity": 5, "raman_active": true, "kinetic_energy": "N 95%", "motion": "stretches Ta–N"}, {"frequency_cm-1": 772, "symmetry": "B2 (∥ b)", "relative_intensity": 23, "raman_active": true, "kinetic_energy": "N 94%", "motion": "stretches Ta–N"}, {"frequency_cm-1": 836, "symmetry": "A1 (∥ c)", "relative_intensity": 0, "raman_active": true, "kinetic_energy": "N 99%", "motion": "stretches Ta–N"}, {"frequency_cm-1": 848, "symmetry": "B2 (∥ b)", "relative_intensity": 3, "raman_active": true, "kinetic_energy": "N 96%", "motion": "stretches Ta–N"}]}, "structure": {"cell": {"a": 6.572, "b": 5.822, "c": 5.156}, "sites": [["Mg", "4b", 0.2498, 0.1669, 0], ["Al", "2a", 0, 0.3327, 0.4915], ["Ta", "2a", 0, 0.6586, 0.9934], ["N", "2a", 0, 0.3492, 0.1252], ["N", "2a", 0, 0.6388, 0.6194], ["N", "4b", 0.2466, 0.1827, 0.589]], "relaxed_in": "r²SCAN", "starting_structure": "a calculated one from the Alexandria database"}, "ground_state": {"method": "r²SCAN", "program": "dft", "energy_above_hull_meV_per_atom": 54, "magnetic_order": "none"}, "notes_on_the_results": {"notes": ["The Born charges, as means over directions and each element's atoms, are 2.01 for Mg, 2.79 for Al, 3.47 for Ta and −2.57 for N. A line's dipole needn't follow from the mean Born charges, since their principal values run from 1.96 to 3.45 for Al and from −4.22 to −1.72 for N."]}, "run_times": {"this_property": ["r²SCAN DFPT Γ-point phonons, permittivity and Born charges with their ground state (16 atoms, 48 k-points, further k-points of its own for the field's response): 31 s on 16 vCPUs (Intel Xeon)."]}}